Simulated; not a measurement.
{"material": "amorphous SiO₂/largely crystalline HfO₂ with an oxide layer of 75% Pr and 25% Ba", "family": "dipole layers between amorphous silica and largely crystalline hafnia", "design": {"dopant": "Ba", "codopant": "Pr", "share": 75}, "added_cations_1e14_per_cm2": {"Ba": 1.81, "Pr": 5.44}, "method": "Learned potentials made this structure. NEP89 quenched the two films, and PET-MAD relaxed them, and then, with every mass set to 25 u, melted the middle of the stack at 5000 K, held it at 3200 K for 4.5 ps, cooled it to 1400 K in 9 ps and then to 100 K, and relaxed it. r²SCAN in our DFT code at 500 eV (PAW, Γ point, dipole correction) then relaxed it for up to 12 steps, towards 0.12 eV/Å. Atoms tagged 0 stayed where the potentials put them, and those tagged 2 moved as one body. The undoped stacks' and crystalline oxides' values were calculated beforehand in our DFT code, with the same PAW files. A threshold shift is the vacuum step of a blank, which is the same stack with a layer of HfO₂, less this stack's. The learned potential is poor for open 4f shells, so it melted La in place of Pr, and only the DFT relaxation tells the two apart. There Pr is trivalent, with its 4f electrons held in the core, so their levels are left out of the gap.", "check_against_measurements": "This method missed its check: for six elements, differences between mean shifts were 0.32 V off, where 0.25 was allowed and predicting no change gives 0.44. That supports a large change's direction, and not its size. The other quantities are unchecked. No measured shift was compared for Ba. No measured shift was compared for Pr.", "limits": "There is no silicon channel, gate metal or fixed charge, and the layer was put at the interface by hand. The potentials have no explicit long-range electrostatics. PET-MAD's energies favour large dipoles more than r²SCAN's do, so it probably exaggerates differences between layers. The slab's free faces can set its gap. The melt's height is fixed by an assumed volume for each oxide, which the added thickness mostly repeats.", "note": "This is one small glass. Its step scatters from glass to glass by 0.6 to 1.2 V, depending on the layer, so only the mean of many is a prediction. A state's shares are as our DFT code divides it among the atoms, and another division would give other shares.", "caution": "Some of these results are doubtful; see the notes after them.", "zero_of_the_shifts": "The blank only adds HfO₂ to HfO₂, which should shift nothing, yet its vacuum step lies 0.26 ± 0.05 V from that of the stack with no layer, for an unknown cause. So the zero of these shifts is unsure by about that much, and those from the blank were mostly more negative than the measured ones.", "threshold_shift_of_all_cells_V": {"mean": -0.905, "standard_error": 0.081, "cells": 128, "mean_from_the_stack_with_no_layer": -0.641}, "r2SCAN": {"vacuum_step_hafnia_less_silica_eV": -0.137, "slab_gap_eV": 4.127, "highest_filled_state_shares": {"O": 0.94, "Si": 0.0, "Hf": 0.05, "Pr": 0.01, "Ba": 0.0}, "lowest_empty_state_shares": {"O": 0.52, "Si": 0.04, "Hf": 0.07, "Pr": 0.29, "Ba": 0.07}, "threshold_shift_V": -1.64, "largest_force_left_eV_per_angstrom": 0.078, "dopants": {"Ba": {"effective_coordination_number": 5.14, "oxygen_bond_angstrom": 2.688, "share_of_its_oxygens_on_Si": 0.82, "share_of_its_oxygens_on_Hf": 0.18}, "Pr": {"effective_coordination_number": 5.98, "oxygen_bond_angstrom": 2.465, "share_of_its_oxygens_on_Si": 0.56, "share_of_its_oxygens_on_Hf": 0.59}}, "Si_O_Si_bridges": 40, "oxygens_on_one_Si": 16, "O_O_bonds": 0}, "structure_from_the_learned_potentials": {"cell_angstrom": [10.5, 10.5, 30.0], "elements": "O O Si O Si Si Si O O O O Si O O O O O O O Si O Si O Si O Si Si O O Si O Si O O O O O Si O O Si O Si Si O O Si O O O O Si Si O O O Si O Si O O O O O O O O Si O Si Si O O O O O Hf O O Hf Hf Hf O O Hf O O O O O Hf O O Hf Hf Hf Hf O O O O O Hf O Hf O O O Hf O O O O O O O Hf Hf Hf Hf Hf O Hf Hf O O O O O O Hf O O Hf O O O Hf O O Hf O O O Pr Ba O Pr Pr Ba Pr O O O O Pr O O O O O O Pr", "tags": "1010111001001001011010101001001001000011101110100000010011100111011000101121211111112112222112121211112112212112222211111121211111112111122111111111111111111111111", "positions_angstrom": [[3.494, 1.323, 10.043], [4.858, 1.587, 7.668], [4.991, 6.918, 9.527], [4.294, 5.002, 6.746], [9.98, 7.556, 13.749], [2.507, 1.186, 11.355], [1.351, 5.193, 14.765], [9.667, 4.363, 6.15], [8.791, 8.791, 8.294], [1.23, 2.179, 11.242], [9.619, 6.216, 7.814], [8.195, 3.984, 6.771], [4.306, 4.066, 12.384], [8.882, 0.385, 5.199], [7.023, 5.058, 6.415], [8.82, 0.705, 12.542], [2.601, 3.229, 5.935], [6.103, 8.882, 12.854], [8.183, 2.462, 10.698], [2.325, 1.642, 6.035], [0.312, 6.492, 14.688], [7.65, 1.052, 6.045], [2.607, 9.42, 13.962], [9.894, 7.629, 8.55], [2.512, 7.487, 12.177], [5.708, 5.776, 7.003], [1.197, 8.036, 6.274], [8.573, 5.15, 10.578], [0.794, 8.129, 7.872], [0.125, 5.529, 6.72], [5.521, 8.209, 10.322], [8.999, 10.402, 8.3], [2.305, 1.253, 7.638], [7.883, 7.884, 11.075], [0.942, 1.291, 5.293], [7.701, 0.554, 7.597], [5.988, 5.991, 8.591], [3.509, 1.893, 8.545], [6.971, 10.412, 10.881], [4.354, 5.838, 10.557], [5.368, 4.83, 11.464], [0.524, 9.231, 5.422], [6.618, 8.876, 11.325], [1.898, 8.909, 12.592], [8.826, 8.192, 14.65], [8.339, 3.732, 8.368], [8.91, 6.664, 11.079], [3.242, 3.494, 8.555], [4.696, 9.592, 7.111], [5.389, 7.23, 6.341], [7.774, 2.646, 5.992], [4.857, 0.524, 6.41], [4.173, 8.086, 7.019], [6.237, 3.999, 10.347], [3.883, 7.493, 8.513], [3.593, 0.827, 5.426], [7.81, 3.838, 9.941], [2.127, 10.197, 17.592], [8.897, 2.231, 15.734], [1.544, 5.079, 7.38], [6.196, 0.616, 5.512], [9.462, 6.489, 12.591], [3.18, 1.549, 12.771], [10.116, 7.207, 10.107], [0.556, 6.672, 5.654], [9.282, 0.345, 9.815], [1.405, 4.091, 13.574], [10.387, 0.167, 5.779], [2.803, 8.039, 6.158], [2.924, 4.26, 7.15], [8.324, 0.862, 11.032], [10.269, 0.291, 7.39], [5.222, 2.792, 21.284], [8.588, 0.935, 22.04], [6.157, 4.53, 22.977], [10.242, 9.384, 19.791], [1.882, 6.277, 23.954], [5.095, 6.292, 21.561], [0.098, 6.033, 20.474], [2.116, 5.988, 19.79], [10.148, 5.277, 17.47], [6.598, 9.94, 18.468], [7.302, 2.329, 16.072], [7.591, 6.363, 20.38], [9.567, 1.028, 23.732], [6.15, 4.09, 18.519], [9.52, 2.878, 17.112], [6.156, 1.03, 22.984], [8.353, 2.778, 24.078], [3.212, 8.028, 23.915], [7.045, 6.283, 22.359], [0.319, 8.739, 13.032], [2.02, 1.418, 15.381], [1.882, 9.774, 23.958], [4.076, 8.018, 22.052], [7.046, 2.779, 22.359], [4.527, 2.883, 19.127], [8.351, 6.272, 24.074], [5.31, 5.712, 15.288], [4.771, 0.737, 15.166], [4.677, 9.543, 18.374], [5.352, 6.778, 18.093], [9.569, 4.528, 23.719], [3.422, 1.188, 19.941], [7.611, 2.67, 18.232], [3.208, 1.026, 23.905], [0.131, 2.77, 23.016], [8.275, 5.788, 16.799], [7.046, 9.78, 22.362], [8.638, 4.436, 21.955], [2.621, 6.157, 22.039], [8.351, 9.774, 24.085], [0.13, 6.276, 23.018], [0.13, 9.774, 23.027], [6.155, 8.03, 22.986], [0.842, 4.523, 24.792], [4.119, 4.523, 22.093], [4.051, 1.026, 22.068], [4.048, 6.522, 16.662], [9.861, 3.871, 20.351], [3.221, 10.18, 15.702], [9.294, 3.082, 14.43], [9.568, 8.028, 23.728], [9.345, 7.594, 20.023], [3.21, 4.53, 23.904], [2.489, 6.28, 17.895], [2.95, 7.924, 20.175], [2.677, 9.863, 22.068], [7.429, 9.944, 20.368], [5.994, 1.468, 18.604], [7.064, 6.022, 18.441], [5.043, 9.743, 21.438], [0.842, 1.028, 24.801], [9.242, 0.567, 20.14], [7.901, 8.099, 18.526], [7.114, 9.636, 16.536], [10.3, 7.143, 18.09], [1.881, 2.775, 23.952], [0.841, 8.023, 24.799], [8.638, 8.068, 21.948], [3.052, 9.779, 19.326], [0.853, 4.32, 18.904], [3.472, 4.478, 20.069], [2.798, 2.776, 22.172], [4.453, 7.13, 13.532], [1.896, 4.789, 11.112], [0.888, 4.439, 16.121], [6.982, 10.472, 14.502], [0.382, 1.665, 13.459], [7.642, 5.141, 14.429], [3.754, 2.898, 14.494], [8.472, 0.651, 18.285], [0.112, 2.026, 19.905], [2.84, 5.764, 14.94], [3.515, 2.938, 17.462], [1.384, 2.206, 17.659], [9.375, 0.694, 15.445], [1.968, 10.119, 11.493], [6.245, 5.835, 12.354], [8.032, 2.572, 20.294], [8.75, 4.513, 18.857], [4.058, 8.283, 15.788], [9.38, 9.028, 16.863]]}, "structure_after_r2SCAN": {"cell_angstrom": [10.5, 10.5, 30.0], "elements": "O O Si O Si Si Si O O O O Si O O O O O O O Si O Si O Si O Si Si O O Si O Si O O O O O Si O O Si O Si Si O O Si O O O O Si Si O O O Si O Si O O O O O O O O Si O Si Si O O O O O Hf O O Hf Hf Hf O O Hf O O O O O Hf O O Hf Hf Hf Hf O O O O O Hf O Hf O O O Hf O O O O O O O Hf Hf Hf Hf Hf O Hf Hf O O O O O O Hf O O Hf O O O Hf O O Hf O O O Pr Ba O Pr Pr Ba Pr O O O O Pr O O O O O O Pr", "tags": "1010111001001001011010101001001001000011101110100000010011100111011000101121211111112112222112121211112112212112222211111121211111112111122111111111111111111111111", "positions_angstrom": [[3.593, 1.294, 10.016], [4.858, 1.587, 7.668], [4.989, 6.907, 9.535], [4.294, 5.002, 6.746], [10.144, 7.456, 13.67], [2.576, 1.096, 11.29], [1.585, 5.106, 14.667], [9.667, 4.363, 6.15], [8.791, 8.791, 8.294], [1.276, 2.051, 11.128], [9.619, 6.216, 7.814], [8.195, 3.984, 6.771], [4.43, 3.983, 12.359], [8.882, 0.385, 5.199], [7.023, 5.058, 6.415], [8.89, 0.659, 12.535], [2.601, 3.229, 5.935], [6.213, 8.85, 12.852], [8.227, 2.448, 10.716], [2.325, 1.642, 6.035], [0.524, 6.371, 14.535], [7.65, 1.052, 6.045], [2.688, 9.336, 13.887], [9.894, 7.629, 8.55], [2.696, 7.396, 12.096], [5.708, 5.776, 7.003], [1.197, 8.036, 6.274], [8.59, 5.128, 10.545], [0.794, 8.129, 7.872], [0.125, 5.529, 6.72], [5.536, 8.187, 10.34], [8.999, 10.402, 8.3], [2.305, 1.253, 7.638], [7.928, 7.868, 11.032], [0.942, 1.291, 5.293], [7.701, 0.554, 7.597], [5.988, 5.991, 8.591], [3.509, 1.893, 8.545], [7.015, 10.396, 10.864], [4.385, 5.781, 10.534], [5.43, 4.78, 11.414], [0.524, 9.231, 5.422], [6.671, 8.859, 11.307], [2.041, 8.803, 12.49], [9.064, 8.13, 14.622], [8.339, 3.732, 8.368], [8.935, 6.633, 11.056], [3.242, 3.494, 8.555], [4.696, 9.592, 7.111], [5.389, 7.23, 6.341], [7.774, 2.646, 5.992], [4.857, 0.524, 6.41], [4.173, 8.086, 7.019], [6.258, 3.94, 10.279], [3.883, 7.493, 8.513], [3.593, 0.827, 5.426], [7.839, 3.806, 9.936], [2.445, 10.127, 17.482], [9.188, 2.104, 15.634], [1.544, 5.079, 7.38], [6.196, 0.616, 5.512], [9.5, 6.416, 12.554], [3.176, 1.484, 12.723], [10.143, 7.186, 10.091], [0.556, 6.672, 5.654], [9.316, 0.346, 9.802], [1.638, 3.978, 13.499], [10.387, 0.167, 5.779], [2.803, 8.039, 6.158], [2.924, 4.26, 7.15], [8.374, 0.842, 11.038], [10.269, 0.291, 7.39], [5.622, 2.612, 21.148], [9.0, 0.745, 21.905], [6.565, 4.345, 22.839], [10.644, 9.221, 19.608], [2.29, 6.091, 23.816], [5.498, 6.109, 21.424], [0.474, 5.912, 20.315], [2.501, 5.829, 19.687], [10.444, 5.127, 17.365], [6.887, 9.748, 18.393], [7.595, 2.158, 15.969], [7.967, 6.192, 20.244], [9.975, 0.843, 23.594], [6.494, 3.909, 18.409], [9.841, 2.704, 17.013], [6.563, 0.844, 22.846], [8.761, 2.592, 23.941], [3.62, 7.843, 23.778], [7.453, 6.097, 22.221], [0.453, 8.592, 12.855], [2.21, 1.34, 15.302], [2.29, 9.588, 23.82], [4.489, 7.836, 21.917], [7.454, 2.594, 22.222], [4.868, 2.71, 18.985], [8.759, 6.087, 23.936], [5.515, 5.589, 15.191], [4.98, 0.696, 14.996], [4.964, 9.354, 18.333], [5.674, 6.622, 17.969], [9.977, 4.343, 23.581], [3.788, 1.024, 19.819], [7.945, 2.492, 18.142], [3.616, 0.841, 23.767], [0.539, 2.585, 22.878], [8.55, 5.553, 16.678], [7.454, 9.595, 22.224], [9.036, 4.269, 21.818], [3.021, 5.963, 21.905], [8.759, 9.589, 23.947], [0.538, 6.09, 22.88], [0.537, 9.589, 22.889], [6.563, 7.845, 22.848], [1.25, 4.338, 24.654], [4.528, 4.338, 21.961], [4.463, 0.853, 21.936], [4.335, 6.474, 16.561], [10.246, 3.706, 20.218], [3.44, 10.124, 15.56], [9.559, 3.008, 14.36], [9.976, 7.843, 23.59], [9.698, 7.445, 19.861], [3.618, 4.345, 23.766], [2.797, 6.17, 17.79], [3.329, 7.748, 20.067], [3.064, 9.694, 21.907], [7.839, 9.749, 20.243], [6.344, 1.281, 18.513], [7.378, 5.852, 18.322], [5.454, 9.565, 21.318], [1.25, 0.843, 24.663], [9.625, 0.386, 19.999], [8.208, 7.933, 18.399], [7.353, 9.502, 16.476], [10.566, 7.001, 17.907], [2.289, 2.59, 23.814], [1.249, 7.837, 24.661], [9.047, 7.887, 21.808], [3.325, 9.628, 19.247], [1.205, 4.166, 18.778], [3.852, 4.302, 19.933], [3.199, 2.595, 22.04], [4.615, 7.072, 13.459], [1.963, 4.689, 11.071], [1.192, 4.314, 16.019], [7.223, 10.399, 14.46], [0.605, 1.567, 13.409], [7.799, 4.982, 14.337], [3.902, 2.852, 14.451], [8.829, 0.461, 18.159], [0.489, 1.848, 19.758], [3.059, 5.712, 14.836], [3.864, 2.798, 17.312], [1.703, 2.09, 17.567], [9.657, 0.572, 15.311], [2.119, 10.006, 11.385], [6.339, 5.796, 12.258], [8.418, 2.378, 20.177], [9.094, 4.344, 18.764], [4.311, 8.228, 15.645], [9.642, 8.958, 16.786]]}, "notes_on_the_results": {"known_limit": "Where our DFT code holds a lanthanide's 4f shell in the core, it uses pslibrary's PAW files with an added f projector. That projector was set by agreement with VASP, so a repeat in VASP isn't wholly independent. "}, "run_times": ["melt and quench of 2 cells with the learned potential PET-MAD, 64 runs (163 atoms): 4,009 to 5,451 s each on 4 vCPUs (AMD EPYC).", "r²SCAN relaxation in our DFT code, 128 runs (163 atoms): 138 to 1,197 s each on 16 vCPUs (AMD EPYC, Intel Xeon).", "HSE06 single point in our DFT code, 4 runs (163 atoms): 580 to 788 s each on 16 vCPUs (AMD EPYC)."]}